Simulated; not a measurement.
{"formula": "CaCrO(AsO4)", "space_group": "C2/c", "property": "effective masses", "method": {"name": "r²SCAN+U without spin–orbit coupling or phonons, as the bare bands' conductivity masses, averaged over each edge's carriers at 300 K", "program": "The DFT code and BoltzTraP2 26.3.1"}, "notes": ["A carrier's mass is the harmonic mean over directions.", "The distance to the next band is the least at one k-point, among the states within 0.1 eV of the edge.", "The moments are held in their order, which a real crystal may have lost at 300 K. Another order, even of nearly the same energy, can halve or double a heavy mass.", "Values are capped at 50 mₑ. A heavier mass is only rough, and the interpolation's noise can make it far too light.", "These masses can depend strongly on the U, and with the same U two codes differed by a quarter in one of our tests. Real carriers in such a crystal may hop as small polarons, which are left out.", "The remaining notes are on the crystal's structure and ground state.", "In our tests on oxides, the gap in r²SCAN with a U missed measured ones by 0.5 eV on average, and was about as often too wide as too narrow.", "r²SCAN+U can choose the wrong magnetic order, or give one to a crystal that really has none."], "caution": "Some of these results are doubtful; see the notes after them.", "structure": {"cell": {"a": 6.677, "b": 8.818, "c": 7.062, "beta": 113.59}, "sites": [["Ca", "4e", 0, 0.3224, 0.25], ["Cr", "4a", 0, 0, 0], ["As", "4e", 0, 0.681, 0.25], ["O", "4e", 0, 0.075, 0.25], ["O", "8f", 0.1094, 0.2115, 0.6162], ["O", "8f", 0.181, 0.4362, 0.9255]], "relaxed_in": "r²SCAN+U (U = 1 eV on Cr)", "starting_structure": "a calculated one from the Alexandria database"}, "values": {"electron_mass_mₑ": 2.0, "electron_masses_by_direction_mₑ": {"at 8° from the normal to the bc plane": 1.4, "along b": 1.9, "at 8° from c": 4.9}, "electron_density_of_states_mass_mₑ": 2.1, "effective_density_of_conduction_states_at_300_K_per_cm3": 7.8e+19, "distance_to_the_next_conduction_band_of_its_spin_eV": 0.08, "hole_mass_mₑ": 3.7, "hole_masses_by_direction_mₑ": {"along c": 1.4, "normal to the bc plane": 15, "along b": "over 50"}, "hole_density_of_states_mass_mₑ": 9.5, "effective_density_of_valence_states_at_300_K_per_cm3": 7.4e+20, "distance_to_the_next_valence_band_of_its_spin_eV": 0.0}, "ground_state": {"method": "r²SCAN+U", "program": "dft", "energy_above_hull_meV_per_atom": 45, "magnetic_order": "antiferromagnetic"}, "notes_on_the_results": {"notes": ["Holes: 1.37 mₑ along c, 14.8 normal to the bc plane and 99 along b, with a harmonic mean of 3.71. Their density-of-states mass, with all bands and valleys, is 9.51 mₑ. Two bands of one spin meet at the edge.", "The gap of these bands, 2.05 eV, is well under HSE06's, 3.43, but HSE06 can overstate the gaps of such compounds, so either may be the nearer.", "The magnetic cell is twice as large as the crystal's primitive cell. That folds the bands, so the next band can be the same one, brought from another wavevector."], "on_the_method": {"known_error": "We have no test on magnets or on bands as narrow as its holes', whose masses depend strongly on the functional and the U, and whose real carriers often hop as small polarons."}}, "run_times": {"this_property": ["r²SCAN+U single point with band energies, 5 runs (32 atoms, 120 k-points, spin-polarised): from 46 s (bands at 50 k-points) to 2.2 min (bands at 320 k-points) on 16 vCPUs (AMD EPYC), summing to 7.7 min.", "BoltzTraP2, band interpolation and Boltzmann transport (32 atoms, 14 bands, 531 irreducible k-points): 8 s on 4 vCPUs (AMD EPYC).", "Together these used 2.1 vCPU-hours."]}}